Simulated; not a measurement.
{"formula": "Ni7Ir3", "space_group": "C2/m", "property": "magnetic moments under pressure", "method": {"name": "r²SCAN, from cells of slightly less and more volume with the shape and atoms relaxed, at 0 K", "program": "dft", "known_error": "In our tests of r²SCAN on three strongly magnetic metals, the net moment's fall with pressure was within 12% of the measured one in two of them, but three times too small in YFe₂, and in 29 crystals whose d ln m/d ln V was 1 or more, another meta-GGA found no magnetic order in half, and typically differed by a factor of two in the rest."}, "notes": ["The values leave out spin–orbit coupling.", "The remaining notes are on the crystal's structure and ground state.", "The magnetic orders were compared without spin–orbit coupling, which is strong on Ir, and can change which is lowest.", "r²SCAN can give a metal moments that are too large, or that the real one lacks, and can choose the wrong order."], "values": {"log_moment_slope_with_log_volume": 1.84, "hydrostatic_bulk_modulus_GPa": 244}, "structure": {"cell": {"a": 13.015, "b": 3.624, "c": 5.121, "beta": 101}, "sites": [["Ni", "2a", 0, 0, 0], ["Ni", "4i", 0.1992, 0, 0.5971], ["Ni", "4i", 0.4015, 0, 0.1999], ["Ni", "4i", 0.4028, 0, 0.7014], ["Ir", "2c", 0, 0, 0.5], ["Ir", "4i", 0.1994, 0, 0.1064]], "relaxed_in": "r²SCAN", "starting_structure": "a calculated one from the Alexandria database"}, "ground_state": {"method": "r²SCAN", "program": "dft", "energy_above_hull_meV_per_atom": 50, "magnetic_order": "ferromagnetic"}, "notes_on_the_results": {"notes": ["With 2% less and more volume (steps of 0.02 in ln V), and the shape and atoms relaxed, in the same magnetic order, the pressure changes by +5.09 and −4.67 GPa, which is a bulk modulus of 244 GPa. Each 1% of volume changes a by 0.33%, b by 0.31% and c by 0.36%, and the angles too.", "The integral of the spin density's size, which is 0.92 μB per atom, changes by −4.07% when squeezed and by +3.28% when stretched, so d ln m/d ln V is 1.84. The net moment changes by −0.312 and +0.245 μB per formula unit."]}, "run_times": {"this_property": ["r²SCAN relaxation in a fixed cell, 9 runs (10 atoms, 768 k-points, spin-polarised): from 25 s (2 steps) to 1.7 min (3 steps) on 16 vCPUs, summing to 9.6 min."]}}